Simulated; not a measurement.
{"material": "amorphous Bi₆₃Nb₂₅Al₁₂ oxide", "nominal_atomic_percent": {"Al": 4.36, "Bi": 22.91, "Nb": 9.09, "O": 63.64}, "how_its_cells_were_made": "The learned potential PET-MAD-S 1.6 cooled 6 melts of about 99 atoms (starting temperature 3500 to 4400 K) at 78 to 96 K/ps, with its pressure corrected to DFT's, to 45% of their starting temperature, and then to 300 K in a few ps. VASP, in r²SCAN+rVV10 without spin, then relaxed each glass's atoms and volume at 0 K. Springs kept the hot anions from pairing. So fast a quench leaves more disorder than a real glass has, and the composition may really crystallise or unmix.", "cell": "Number 6 of 6. One cell's values scatter about the glass's.", "atoms_in_the_cell": {"Al": 4, "Bi": 23, "Nb": 9, "O": 63}, "structure": {"method": "A learned potential's quench, last relaxed in r²SCAN+rVV10 by our DFT code.", "cubic_cell_side_angstrom": 11.534, "positions_angstrom": {"Al": [[4.26, 7.37, 5.56], [3.91, 10.79, 10.48], [11.15, 0.33, 5.31], [5.37, 1.49, 6.72]], "Bi": [[11.25, 2.38, 2.67], [2.16, 1.97, 10.75], [1.69, 8.81, 0.25], [0.72, 6.16, 2.79], [7.93, 0.79, 3.42], [6.45, 8.99, 10.61], [3.65, 3.74, 2.36], [8.52, 1.68, 7.53], [0.53, 2.67, 7.68], [3.6, 8.06, 8.89], [9.79, 7.34, 0.02], [9.27, 11.05, 0.09], [0.2, 7.47, 8.31], [5.09, 10.28, 4.09], [6.23, 5.32, 0.29], [1.31, 8.56, 5.13], [7.65, 5.89, 8.38], [7.63, 8.31, 4.7], [10.23, 5.0, 5.83], [6.75, 3.83, 5.13], [3.77, 4.77, 7.57], [9.24, 3.41, 10.57], [2.38, 11.07, 7.46]], "Nb": [[1.21, 5.24, 10.55], [2.7, 2.07, 5.0], [8.98, 4.81, 2.64], [5.86, 1.38, 0.93], [4.42, 7.51, 2.14], [9.58, 9.84, 7.72], [5.8, 2.78, 9.3], [2.61, 11.5, 1.99], [10.77, 9.71, 2.71]], "O": [[9.68, 11.28, 2.21], [0.42, 7.05, 11.11], [7.25, 10.42, 4.36], [3.83, 0.77, 6.28], [2.59, 6.31, 9.71], [5.76, 8.73, 2.79], [10.26, 11.38, 6.74], [5.37, 4.66, 9.3], [10.88, 4.83, 10.4], [10.85, 4.32, 3.5], [6.66, 2.52, 10.95], [5.47, 8.65, 5.59], [4.26, 2.91, 4.28], [2.43, 3.35, 6.38], [5.74, 0.62, 2.68], [7.84, 5.85, 1.58], [2.82, 7.23, 1.18], [1.56, 3.85, 9.2], [0.7, 8.39, 2.63], [7.52, 7.69, 9.42], [9.61, 3.52, 1.39], [1.1, 1.07, 5.9], [10.23, 2.23, 8.81], [4.89, 5.85, 6.14], [7.7, 0.9, 1.08], [8.17, 5.3, 10.4], [5.13, 3.18, 7.21], [8.79, 5.7, 4.45], [1.69, 8.91, 9.05], [7.7, 3.28, 8.72], [9.46, 8.72, 3.44], [10.33, 6.33, 1.89], [3.36, 1.72, 1.33], [8.05, 9.4, 0.33], [5.02, 5.75, 2.3], [8.43, 8.95, 6.61], [0.81, 11.23, 1.88], [7.8, 3.41, 3.31], [0.36, 6.7, 4.84], [9.63, 6.16, 7.58], [10.63, 9.3, 0.7], [3.44, 9.85, 2.0], [10.33, 8.74, 9.18], [3.75, 9.06, 10.83], [5.25, 11.52, 11.35], [10.31, 1.55, 4.36], [4.06, 2.23, 9.97], [2.84, 7.76, 6.61], [1.62, 1.11, 8.67], [3.58, 7.44, 3.91], [1.63, 2.85, 3.65], [6.63, 1.69, 5.49], [5.69, 7.44, 0.35], [5.48, 3.21, 1.5], [6.15, 1.14, 8.25], [3.97, 10.67, 8.74], [2.48, 11.41, 11.27], [8.65, 3.52, 6.19], [11.44, 8.86, 6.77], [2.82, 0.4, 3.79], [11.45, 10.45, 4.35], [8.6, 10.85, 8.86], [1.82, 4.32, 0.46]]}}, "density": {"method": "The volume that VASP's r²SCAN+rVV10 gave after the learned potential's quench.", "known_error": "It was 4% from the measured density (root mean square) in 45 oxide glasses and dense films.", "g_per_cm3": 7.31}, "thermal_conductivity": {"method": "Calculated by the harmonic theory of Allen and Feldman, in r²SCAN+rVV10 without spin, by our plane-wave PAW DFT code. That relaxed the cell's atoms again at its volume, to 0.003 eV/Å, and found its force constants by perturbation theory, at 500 eV and Γ. They were interpolated to 4×4×4 wavevectors, with the long-ranged forces of the Born charges. A mode's diffusivity sums its couplings to the others by the heat flux, and we gave that sum's delta function a Gaussian's standard deviation of 0.92 meV, which is four spacings of the lower half of the modes. The modes have Bose–Einstein statistics, and the structure is frozen at every temperature. Anharmonicity, the long free paths of sound waves, any electrons' heat and a film's interfaces are left out.", "known_error": "It usually reads low, and it failed its check on films. For about 55 bulk oxide glasses at room temperature, it gave a median 0.8 of the measured value, and 0.65 to 1.1 for eight in ten. About a quarter of those were measured as diffusivities, which we multiplied by our own heat capacities. For 19 oxide and nitride films the median was 0.8 too, but that range was 0.5 to 1.6, and it predicted the changes between one laboratory's films no better than assuming none. In–Zn and In–Ga–Zn oxides read 0.45 to 0.75, and no oxide of Hf or Zr could be checked. Other temperatures are nearly unchecked, and the cold values can be much lower still, as Si₃N₄'s was at 100 K.", "at_300_k_w_per_m_k": 0.569, "along_x_y_and_z_at_300_k_w_per_m_k": [0.572, 0.534, 0.6], "by_temperature_w_per_m_k": {"100 K": 0.297, "150 K": 0.399, "200 K": 0.475, "250 K": 0.53, "300 K": 0.569, "400 K": 0.617, "500 K": 0.645, "600 K": 0.661}}, "dielectric_response": {"method": "Perturbation theory in r²SCAN+rVV10 by our DFT code, on a shifted 2×2×2 mesh, with the ions' part from the harmonic modes at Γ. One soft mode can dominate that part in a cell.", "known_error": "These weren't themselves checked against measurements. In 356 oxide cells both constants were a median 2% above those of a method in VASP, whose static constant erred by about 25% against measured oxides. That one was 1.6 to 1.8 times too high for five of nine films with much La or Zr, and only 0.4 to 0.6 of the four highest measured constants, those of Nb₂O₅, SrTa₂O₆, LaLuO₃ and a bismuth borate.", "electronic_dielectric_constant": 5.05, "static_dielectric_constant": 35.7, "mean_born_charges_e": {"Al": 3.0, "Bi": 4.2, "Nb": 6.0, "O": -2.58}}, "run_times": ["r²SCAN+rVV10 relaxation, perturbation theory with a field and Allen–Feldman sums in our DFT code (99 atoms): 716 s on 16 vCPUs (AMD EPYC)."]}